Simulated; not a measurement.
{"formula": "GaP", "space_group": "F-43m", "property": "a calculation that gave no result", "of": {"calculation": "a search for hops corrected by DFT", "settings": {"ion": "P", "by": "vacancy", "directions": 1}}, "method": {"name": "a search for hops corrected by DFT, for the crystal as relaxed in r²SCAN", "program": "UPET 0.3.1, and the DFT code"}, "notes": ["The remaining notes are on the crystal's structure and ground state.", "The gap in r²SCAN is typically 20 to 30% too narrow, by our tests."], "structure": {"cell": {"a": 5.451}, "sites": [["Ga", "4a", 0, 0, 0], ["P", "4c", 0.25, 0.25, 0.25]], "relaxed_in": "r²SCAN", "starting_structure": "a measured one from the Crystallography Open Database"}, "ground_state": {"method": "r²SCAN", "program": "dft", "energy_above_hull_meV_per_atom": 0, "magnetic_order": "none"}, "notes_on_the_results": {"notes": ["No barrier is given for P by vacancies, since DFT didn't settle the saddle in 10 steps from the learned potential's structure. The search ran in the learned potential PET-MAD, in a supercell of 54 atoms that repeats every 11.6 Å, with the crystal's lattice held. The vacancy is made by removing P³⁻, against a uniform background charge. A real vacancy may take a lower charge than that. Energies are counted from the vacancy's lowest form, and the potential's values, with the same correction for the cell's size, are in brackets. Those come from structures that the potential relaxed and DFT didn't. The hop calculated in r²SCAN is one of 3.85 Å along ⟨110⟩, with its saddle at 2.75 eV (2.29). DFT's steps broke off before they had settled the saddle at 2.75 eV, so that energy is only the last step's, and is no result. The potential's own energies, on structures that it relaxed and DFT didn't, give 2.29 eV. Taken as they stand, DFT's give a path in all three directions at 2.75 eV, which includes +0.07 eV for the cell's size, from structures that the potential relaxed and DFT didn't. That figure comes from a run that broke down, so it is no result. In the supercell the potential has 2.21 eV for the saddle that limits its own easiest path, and on the same structures, with no atom moved, a second potential, PET-OMat, has 2.09 eV."]}, "run_times": {"this_calculation": ["The learned potential PET-MAD, relaxations and nudged elastic bands for a vacancy's hops (53 atoms, at least 1 path, minima and saddles relaxed again with 323 atoms): 2.7 min on 16 vCPUs (AMD EPYC).", "The learned potential PET-MAD, finite-difference Hessian to precondition DFT's steps, 2 runs (53 atoms): 53 to 54 s each on 4 vCPUs (AMD EPYC).", "r²SCAN single point, 22 runs (53 atoms, 1 k-point, charged cell): 23 to 79 s each on 4 vCPUs (Intel Xeon), summing to 12 min.", "Together these used 97 vCPU-minutes."]}}